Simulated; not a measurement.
{"material": "amorphous SiO₂/largely crystalline HfO₂ with an oxide layer of 75% Sn and 25% C", "family": "dipole layers between amorphous silica and largely crystalline hafnia", "design": {"dopant": "C", "codopant": "Sn", "share": 75}, "added_cations_1e14_per_cm2": {"C": 1.81, "Sn": 5.44}, "method": "Learned potentials made this structure. NEP89 quenched the two films, and PET-MAD relaxed them, and then, with every mass set to 25 u, melted the middle of the stack at 5000 K, held it at 3200 K for 4.5 ps, cooled it to 1400 K in 9 ps and then to 100 K, and relaxed it. r²SCAN at 500 eV (PAW, Γ point, dipole correction) then relaxed it for up to 12 steps, towards 0.12 eV/Å. Atoms tagged 0 stayed where the potentials put them, and those tagged 2 moved as one body. The undoped stacks' and crystalline oxides' values were calculated beforehand in the DFT code, with the same PAW files. A threshold shift is the vacuum step of a blank, which is the same stack with a layer of HfO₂, less this stack's. In trials with C alone, no chain of bonds joined the silica to the hafnia in 12 of 16 cells. The shift of such a cell is that of two separate faces with the oxide between them, and not of a bonded gate stack. About half of the carbon was free CO₂.", "check_against_measurements": "This method missed its check: for six elements, differences between mean shifts were 0.32 V off, where 0.25 was allowed and predicting no change gives 0.44. That supports a large change's direction, and not its size. The other quantities are unchecked. No measured shift was compared for C. No measured shift was compared for Sn.", "limits": "There is no silicon channel, gate metal or fixed charge, and the layer was put at the interface by hand. The potentials have no explicit long-range electrostatics. PET-MAD's energies favour large dipoles more than r²SCAN's do, so it probably exaggerates differences between layers. The slab's free faces can set its gap. The melt's height is fixed by an assumed volume for each oxide, which the added thickness mostly repeats.", "note": "This is one small glass. Its step scatters from glass to glass by 0.6 to 1.2 V, depending on the layer, so only the mean of many is a prediction. A state's shares are as the DFT code divides it among the atoms, and another division would give other shares.", "zero_of_the_shifts": "The blank only adds HfO₂ to HfO₂, which should shift nothing, yet its vacuum step lies 0.26 ± 0.05 V from that of the stack with no layer, for an unknown cause. So the zero of these shifts is unsure by about that much, and those from the blank were mostly more negative than the measured ones. This layer's mean shift is negative from the blank and positive from the stack with no layer, so the calculation doesn't show which way it moves a threshold.", "threshold_shift_of_all_cells_V": {"mean": -0.036, "standard_error": 0.083, "cells": 109, "mean_from_the_stack_with_no_layer": 0.243}, "r2SCAN": {"vacuum_step_hafnia_less_silica_eV": -1.371, "slab_gap_eV": 3.036, "highest_filled_state_shares": {"Si": 0.0, "O": 0.95, "Hf": 0.04, "C": 0.0, "Sn": 0.0}, "lowest_empty_state_shares": {"Si": 0.02, "O": 0.6, "Hf": 0.03, "C": 0.0, "Sn": 0.34}, "threshold_shift_V": -0.65, "largest_force_left_eV_per_angstrom": 0.089, "dopants": {"C": {"effective_coordination_number": 2.96, "oxygen_bond_angstrom": 1.28, "share_of_its_oxygens_on_Si": 0.0, "share_of_its_oxygens_on_Hf": 0.33}, "Sn": {"effective_coordination_number": 4.72, "oxygen_bond_angstrom": 1.999, "share_of_its_oxygens_on_Si": 0.18, "share_of_its_oxygens_on_Hf": 0.45}}, "Si_O_Si_bridges": 46, "oxygens_on_one_Si": 4, "O_O_bonds": 0}, "structure_from_the_learned_potentials": {"cell_angstrom": [10.5, 10.5, 30.0], "elements": "Si O O Si O O Si O O O O O O O O O O O Si Si O Si O O O O Si Si O O Si O O Si Si O Si O Si Si O O O O Si Si O O O O O O O Si Si O O O Si Si Si O O Si O O O Si O O O Si O Hf Hf O Hf O O O Hf O O Hf O O O O O O Hf Hf Hf O O O O Hf O Hf Hf O O Hf Hf O O Hf O Hf Hf O Hf O Hf O Hf O O O O O Hf O O Hf O O O Hf O O O O O O O O O O O Hf O Hf C O O Sn O Sn C O O Sn O Sn O O O O O O O Sn O O O Sn", "tags": "110110010111001001101111011001000100010100000111100100100011011010001010111222122112212221121211222211121221122221121111221122121121211221221112111111111111111111111111", "positions_angstrom": [[3.861, 9.955, 11.675], [3.464, 6.655, 10.063], [6.627, 9.704, 5.615], [9.134, 1.947, 11.919], [7.118, 6.443, 12.475], [6.718, 4.893, 7.809], [4.509, 2.993, 8.522], [5.883, 2.935, 9.38], [7.6, 8.615, 7.907], [10.352, 0.872, 12.186], [1.838, 6.471, 12.168], [7.547, 9.656, 12.635], [5.556, 5.339, 5.472], [1.045, 4.351, 6.132], [3.923, 9.814, 10.072], [8.348, 3.036, 8.472], [1.243, 9.675, 5.746], [7.532, 4.718, 10.395], [0.591, 6.208, 11.127], [0.204, 8.68, 6.522], [3.695, 8.416, 12.147], [6.771, 0.051, 11.572], [2.598, 0.291, 12.259], [0.606, 7.526, 10.209], [4.457, 6.346, 7.591], [6.654, 9.745, 10.155], [3.365, 6.89, 11.684], [7.862, 9.688, 6.692], [9.864, 2.401, 6.435], [9.548, 6.045, 11.615], [4.021, 10.445, 8.632], [7.293, 3.114, 6.024], [2.915, 6.08, 5.498], [0.678, 3.278, 10.077], [3.371, 5.82, 8.654], [4.822, 3.277, 6.942], [7.117, 3.914, 9.052], [9.155, 9.356, 10.03], [1.555, 5.878, 6.388], [5.808, 6.06, 13.418], [3.652, 4.265, 9.071], [3.831, 10.454, 5.511], [1.917, 5.953, 7.969], [3.85, 1.557, 8.721], [6.113, 4.17, 6.47], [1.29, 0.778, 11.433], [4.495, 6.035, 12.46], [9.444, 8.267, 14.095], [5.232, 0.227, 12.098], [1.891, 1.73, 6.364], [5.171, 9.845, 7.65], [1.68, 2.226, 10.804], [8.015, 0.734, 7.18], [0.844, 2.901, 6.869], [7.987, 6.081, 11.15], [9.223, 9.119, 6.014], [2.683, 10.059, 7.796], [0.941, 3.118, 8.482], [0.188, 8.988, 9.703], [7.749, 8.737, 9.518], [2.395, 0.167, 6.309], [0.988, 4.828, 10.389], [1.475, 4.214, 15.65], [8.362, 2.306, 7.001], [1.113, 10.156, 10.278], [4.749, 7.971, 5.592], [0.517, 7.113, 6.131], [4.431, 6.442, 5.977], [7.671, 7.234, 10.07], [0.293, 8.938, 8.129], [9.731, 2.932, 10.752], [5.069, 9.499, 6.051], [2.598, 9.347, 19.328], [6.358, 1.908, 20.377], [5.26, 8.223, 16.607], [3.705, 9.047, 22.709], [4.823, 7.299, 22.998], [6.188, 0.296, 24.47], [8.046, 0.538, 17.504], [3.704, 5.552, 22.709], [4.82, 0.298, 22.995], [10.279, 5.511, 18.767], [5.082, 3.384, 20.744], [7.486, 9.041, 24.098], [3.705, 2.05, 22.707], [6.643, 9.56, 15.688], [8.956, 5.545, 22.71], [6.232, 2.042, 22.512], [8.63, 0.292, 24.52], [8.776, 2.652, 13.326], [9.162, 7.247, 18.731], [2.238, 9.046, 24.102], [9.271, 3.74, 18.544], [3.381, 3.8, 24.522], [9.204, 3.352, 16.646], [8.014, 2.578, 19.53], [8.63, 3.79, 24.519], [4.82, 3.8, 22.995], [8.635, 7.294, 24.526], [7.483, 2.041, 24.096], [0.991, 8.905, 20.422], [9.488, 5.345, 14.39], [5.002, 0.239, 20.714], [2.235, 2.048, 24.098], [1.085, 5.534, 20.369], [0.939, 3.798, 24.471], [8.957, 9.041, 22.709], [9.129, 0.492, 19.097], [4.94, 7.606, 20.957], [10.074, 7.293, 23.001], [10.07, 3.793, 22.996], [0.986, 9.036, 22.518], [7.486, 5.542, 24.098], [5.505, 1.666, 18.506], [3.805, 7.214, 19.349], [3.387, 7.3, 24.528], [1.181, 2.219, 20.42], [2.349, 3.916, 20.586], [2.383, 5.556, 18.669], [3.73, 3.848, 17.169], [6.234, 9.04, 22.514], [6.193, 7.294, 24.472], [3.868, 3.923, 19.187], [10.486, 2.047, 18.771], [6.189, 3.796, 24.47], [2.235, 5.548, 24.101], [4.522, 10.279, 16.882], [0.982, 2.042, 22.514], [2.237, 7.209, 20.639], [3.981, 0.191, 18.846], [6.233, 5.543, 22.513], [10.255, 7.25, 20.759], [0.983, 5.542, 22.516], [2.805, 1.744, 19.295], [0.158, 0.345, 20.815], [3.381, 0.299, 24.52], [8.955, 2.041, 22.706], [8.918, 7.515, 16.811], [0.944, 7.293, 24.477], [0.94, 0.298, 24.471], [5.302, 8.793, 18.69], [6.367, 8.937, 20.453], [4.863, 5.586, 19.222], [10.071, 0.292, 22.996], [1.954, 3.278, 14.866], [6.401, 6.654, 17.173], [7.711, 1.361, 11.373], [2.664, 5.687, 16.627], [3.15, 3.06, 14.592], [10.073, 6.914, 15.353], [6.837, 5.493, 17.494], [4.102, 5.734, 15.301], [1.297, 7.01, 16.146], [9.738, 3.479, 14.79], [5.936, 7.4, 14.466], [6.285, 0.874, 16.684], [6.125, 4.628, 14.041], [3.587, 7.481, 17.286], [7.673, 7.717, 19.821], [5.903, 2.186, 15.356], [7.836, 5.417, 18.326], [6.414, 4.421, 17.004], [10.075, 9.146, 18.919], [4.956, 3.909, 15.491], [10.308, 3.796, 20.758], [7.636, 0.128, 20.389], [1.011, 2.553, 14.327], [7.545, 8.59, 14.202]]}, "structure_after_r2SCAN": {"cell_angstrom": [10.5, 10.5, 30.0], "elements": "Si O O Si O O Si O O O O O O O O O O O Si Si O Si O O O O Si Si O O Si O O Si Si O Si O Si Si O O O O Si Si O O O O O O O Si Si O O O Si Si Si O O Si O O O Si O O O Si O Hf Hf O Hf O O O Hf O O Hf O O O O O O Hf Hf Hf O O O O Hf O Hf Hf O O Hf Hf O O Hf O Hf Hf O Hf O Hf O Hf O O O O O Hf O O Hf O O O Hf O O O O O O O O O O O Hf O Hf C O O Sn O Sn C O O Sn O Sn O O O O O O O Sn O O O Sn", "tags": "110110010111001001101111011001000100010100000111100100100011011010001010111222122112212221121211222211121221122221121111221122121121211221221112111111111111111111111111", "positions_angstrom": [[3.937, 9.862, 11.691], [3.482, 6.634, 10.065], [6.627, 9.704, 5.615], [9.208, 1.778, 11.949], [7.143, 6.303, 12.497], [6.718, 4.893, 7.809], [4.509, 2.993, 8.522], [5.881, 2.941, 9.381], [7.6, 8.615, 7.907], [10.415, 0.691, 12.174], [1.853, 6.447, 12.158], [7.605, 9.396, 12.646], [5.556, 5.339, 5.472], [1.045, 4.351, 6.132], [3.98, 9.815, 10.08], [8.348, 3.036, 8.472], [1.243, 9.675, 5.746], [7.564, 4.655, 10.41], [0.613, 6.105, 11.129], [0.204, 8.68, 6.522], [3.793, 8.312, 12.144], [6.837, -0.12, 11.644], [2.668, 0.185, 12.276], [0.592, 7.34, 10.101], [4.457, 6.346, 7.591], [6.69, 9.657, 10.19], [3.397, 6.805, 11.687], [7.862, 9.688, 6.692], [9.864, 2.401, 6.435], [9.569, 5.992, 11.635], [4.021, 10.445, 8.632], [7.293, 3.114, 6.024], [2.915, 6.08, 5.498], [0.699, 3.148, 10.088], [3.371, 5.82, 8.654], [4.822, 3.277, 6.942], [7.117, 3.914, 9.052], [9.191, 9.234, 10.056], [1.555, 5.878, 6.388], [5.805, 5.736, 13.383], [3.652, 4.265, 9.071], [3.831, 10.454, 5.511], [1.917, 5.953, 7.969], [3.85, 1.557, 8.721], [6.113, 4.17, 6.47], [1.354, 0.615, 11.432], [4.485, 5.87, 12.448], [9.565, 7.93, 14.126], [5.31, 0.078, 12.178], [1.891, 1.73, 6.364], [5.171, 9.845, 7.65], [1.701, 2.046, 10.738], [8.015, 0.734, 7.18], [0.844, 2.901, 6.869], [8.023, 6.012, 11.144], [9.223, 9.119, 6.014], [2.683, 10.059, 7.796], [0.941, 3.118, 8.482], [0.214, 8.848, 9.702], [7.77, 8.667, 9.519], [2.395, 0.167, 6.309], [1.017, 4.678, 10.5], [1.755, 3.774, 15.52], [8.362, 2.306, 7.001], [1.198, 9.926, 10.344], [4.749, 7.971, 5.592], [0.517, 7.113, 6.131], [4.431, 6.442, 5.977], [7.664, 7.16, 10.075], [0.293, 8.938, 8.129], [9.757, 2.766, 10.759], [5.069, 9.499, 6.051], [2.856, 8.736, 19.372], [6.618, 1.27, 20.363], [5.45, 7.594, 16.528], [3.996, 8.373, 22.689], [5.113, 6.625, 22.978], [6.478, -0.378, 24.45], [8.239, 0.009, 17.484], [3.994, 4.878, 22.69], [5.111, -0.376, 22.975], [10.542, 4.862, 18.764], [5.335, 2.733, 20.726], [7.777, 8.367, 24.079], [3.996, 1.376, 22.688], [6.865, 9.014, 15.694], [9.246, 4.871, 22.69], [6.522, 1.368, 22.492], [8.921, -0.382, 24.5], [8.933, 2.462, 13.379], [9.408, 6.585, 18.785], [2.528, 8.372, 24.082], [9.542, 3.1, 18.538], [3.672, 3.126, 24.502], [9.58, 2.786, 16.618], [8.261, 1.969, 19.524], [8.921, 3.116, 24.499], [5.111, 3.126, 22.976], [8.926, 6.62, 24.506], [7.773, 1.367, 24.076], [1.245, 8.257, 20.41], [9.73, 5.008, 14.412], [5.27, -0.402, 20.693], [2.525, 1.374, 24.078], [1.376, 4.868, 20.345], [1.229, 3.124, 24.452], [9.248, 8.367, 22.689], [9.374, -0.156, 19.038], [5.23, 6.934, 20.94], [10.365, 6.619, 22.981], [10.361, 3.119, 22.976], [1.276, 8.362, 22.498], [7.776, 4.868, 24.079], [5.699, 1.127, 18.489], [4.1, 6.548, 19.354], [3.677, 6.626, 24.508], [1.442, 1.55, 20.39], [2.629, 3.249, 20.517], [2.635, 4.901, 18.624], [3.994, 3.304, 17.053], [6.524, 8.366, 22.494], [6.484, 6.62, 24.452], [4.151, 3.211, 19.114], [10.732, 1.391, 18.744], [6.479, 3.122, 24.45], [2.525, 4.874, 24.082], [4.74, 9.674, 16.867], [1.272, 1.368, 22.494], [2.506, 6.551, 20.607], [4.238, -0.467, 18.837], [6.523, 4.869, 22.494], [10.53, 6.584, 20.742], [1.274, 4.868, 22.496], [3.048, 1.092, 19.24], [0.406, -0.309, 20.8], [3.672, -0.375, 24.5], [9.245, 1.367, 22.686], [9.18, 6.975, 16.884], [1.234, 6.619, 24.457], [1.23, -0.376, 24.451], [5.57, 8.18, 18.681], [6.629, 8.292, 20.431], [5.12, 4.897, 19.159], [10.362, -0.382, 22.976], [2.24, 2.918, 14.639], [6.666, 6.096, 17.16], [7.768, 1.19, 11.481], [2.903, 5.177, 16.625], [3.439, 2.737, 14.367], [10.303, 6.6, 15.354], [7.131, 4.928, 17.398], [4.416, 5.347, 15.372], [1.569, 6.528, 16.065], [10.069, 3.154, 14.789], [6.002, 7.019, 14.472], [6.465, 0.321, 16.648], [6.17, 4.247, 13.823], [3.79, 6.944, 17.342], [7.935, 7.03, 19.898], [6.069, 1.647, 15.317], [8.095, 4.802, 18.259], [6.762, 3.883, 16.8], [10.314, 8.498, 18.917], [5.223, 3.44, 15.403], [10.592, 3.128, 20.733], [7.892, -0.517, 20.329], [1.289, 2.272, 14.032], [7.649, 8.148, 14.078]]}, "run_times": ["melt and quench of 2 cells with the learned potential PET-MAD, 64 runs (168 atoms): 2,251 to 5,944 s each on 4 vCPUs (AMD EPYC, Intel Xeon).", "r²SCAN relaxation, 119 runs (168 atoms): 182 to 920 s each on 16 vCPUs (AMD EPYC, Intel Xeon).", "HSE06 single point, 4 runs (168 atoms): 528 to 928 s each on 16 vCPUs (AMD EPYC, Intel Xeon)."]}